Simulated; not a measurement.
{"formula": "Ni3Au2Sn2", "space_group": "R-3m", "property": "Mössbauer parameters", "of": {"nucleus": "197Au"}, "method": {"name": "r²SCAN", "program": "dft", "known_error": "Those of linear gold(I) were 11 to 38% too small, and those of square-planar gold(III) up to 1.9 mm/s off, most of all where the measured one is near zero."}, "notes": ["Spin–orbit coupling is left out, which can move the gradients at and beside Au and Sn. In our tests it moved some heavy elements' by next to nothing, and Bi's in Bi₂Se₃ by over half."], "values": {"sites": {"Au": {"isomer_shift_mm_per_s": null, "quadrupole_splitting_mm_per_s": -1.05, "Vzz_1e21_V_per_m2": -9.92, "asymmetry": 0, "Vzz_axis": "along c (towards a neighbouring Ni)"}}}, "structure": {"cell": {"a": 4.318, "c": 20.423}, "sites": [["Ni", "3a", 0, 0, 0], ["Ni", "6c", 0, 0, 0.2643], ["Au", "6c", 0, 0, 0.1321], ["Sn", "6c", 0, 0, 0.3925]], "relaxed_in": "r²SCAN", "starting_structure": "a calculated one from the Alexandria database"}, "ground_state": {"method": "r²SCAN", "program": "dft", "energy_above_hull_meV_per_atom": 103, "magnetic_order": "none"}, "notes_on_the_results": {"notes": ["The parameters are for atoms at rest. Velocities are for the γ ray of 77.3 keV. The splitting has the sign of eQVzz, for the ground level's tabulated quadrupole moment Q of +547 mb (Stone, IAEA, INDC(NDS)-0833, 2021).", "At Au the isomer shift comes out as +0.82 mm/s.", "By Löwdin's projections in the DFT code, Au's d orbitals hold 9.68 electrons, and dxy + dx²−y² − (dxz + dyz)/2 − dz² is 0.00, with z along the axis of Vzz. These counts move charge from anions to cations, so they compare only between sites with like neighbours, and to about 0.03 electron. A positive imbalance makes Vzz more positive, but uneven p orbitals, which aren't counted, often outweigh it.", "The isomer shift is against a source in Pt, from the density at the nucleus by a straight line that is fitted to the measured shifts of 12 sites. It misses those by nearly a fifth of their range, so the shift isn't given as a value."]}, "run_times": {"this_property": ["r²SCAN single point with electric field gradients (7 atoms, 4,000 k-points): 1.8 min on 4 vCPUs (Intel Xeon).", "r²SCAN single point with electric field gradients on a coarser k-mesh as a check (7 atoms, 2,048 k-points): 76 s on 4 vCPUs (Intel Xeon).", "r²SCAN single point (7 atoms, 864 k-points): 19 s on 4 vCPUs (AMD EPYC).", "Together these used 13 vCPU-minutes."]}}